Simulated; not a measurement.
{"formula": "Sr6Al7O16", "space_group": "I-43d", "property": "surface energy and work function", "of": {"face": "(2 1 1)", "terminations": ["half a plane of O, with O at 0.33 Å and SrO2 at 0.55 Å beneath it as cut", "half a plane of O, with O at 0.23 Å and Sr at 0.58 Å beneath it as cut"]}, "method": {"name": "r²SCAN on a slab", "program": "dft", "known_error": "In our r²SCAN tests, work functions were 0.2 eV too low on average and up to 0.7 (37 faces of 16 crystals), and five elements' mean surface energies within 21% of measurement; compounds' are untested."}, "notes": ["The surface stress is rough: in our test on one face of a metal, it went from 0.8 to 1.9 N/m with the mesh and the thickness.", "The cut leaves half of one plane on each side, and a face that ends in a whole plane can have very different values.", "The cut breaks 8.0 Sr–O (2.48 to 2.62 Å) and 3.7 Al–O (1.73 to 1.78 Å) bonds per nm², for the two new faces together.", "The slab's two sides differ, so its energy and stress are their means, and any pair of numbers is in the order of the terminations.", "The slab is bare and stoichiometric. A learned potential (PET-OMat) chose its cut and starting positions, from which r²SCAN relaxed it, with its middle held. A reconstruction may have been missed, and no other thickness was tried."], "caution": "Some of these results are doubtful; see the notes after them.", "structure": {"cell": {"a": 12.351}, "sites": [["Sr", "24d", 0.1068, 0, 0.25], ["Al", "12a", 0.375, 0, 0.25], ["Al", "16c", 0.2339, 0.2339, 0.2339], ["O", "16c", 0.0646, 0.0646, 0.0646], ["O", "48e", 0.0366, 0.0447, 0.6473]], "relaxed_in": "r²SCAN", "starting_structure": "a guess, made by putting other elements into another crystal's structure, and relaxing or resizing it with learned potentials", "slab": {"atoms": 174, "thickness_A": 15.1, "surface_cell": {"a": 10.7, "b": 17.47, "gamma": 90.0}}}, "values": {"mean_surface_energy_J_per_m2": 1.19, "work_function_eV": [3.29, 2.73], "mean_tensile_surface_stress_averaged_over_directions_N_per_m": 0.2, "outer_atoms_move_out_from_slab_middle_A": [{"O": -0.19}, {"O": -0.51}]}, "ground_state": {"method": "r²SCAN", "program": "dft", "energy_above_hull_meV_per_atom": 0, "magnetic_order": "none"}, "notes_on_the_results": {"notes": ["Relaxing forms new Al–O bonds of 1.78 Å in place of severed ones.", "It moves O atoms by up to 2.2 Å, so the values are of a face that has rearranged, and may no longer end as it was cut.", "Another cut of this face gives 1.14 J/m², as the mean of its two sides.", "The remaining notes are on the crystal's structure and ground state.", "The ground state's Fermi level lies about 0.9 eV above a gap of about 3.8 eV, with 2 electrons between them for every 58 atoms."]}, "run_times": {"this_property": ["The learned potential PET-OMat, first guess at the structure, which DFT may not use (58 atoms): 11 s on 4 vCPUs (AMD EPYC).", "The learned potential PET-OMat, screening and relaxations of candidate slabs, 6 runs: from 8 s (at most 112 atoms) to 20 min (at most 200 atoms, 5 faces) on 16 vCPUs, summing to 28 min.", "r²SCAN relaxation in a fixed cell, 6 runs (cell with vacuum): from 2.4 min (116 atoms, 9 k-points, 8 steps) to 22 min (174 atoms, 12 k-points, 10 steps) on 16 vCPUs (Intel Xeon), summing to 64 min.", "r²SCAN single point, 9 runs: from 3.1 min (116 atoms, 25 k-points, cell with vacuum) to 25 min (174 atoms, 24 k-points, cell with vacuum) on 16 vCPUs, summing to 76 min.", "r²SCAN single point with band energies (116 atoms, 36 k-points, bands at 14 k-points, cell with vacuum): 12 min on 16 vCPUs (Intel Xeon).", "Together these used 48 vCPU-hours.", "These runs were for 6 cuts of its faces together."]}}